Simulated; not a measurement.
{"formula": "Rb2MnZr2Se6", "space_group": "C2/m", "property": "altermagnetism and spin splitting", "method": {"name": "r²SCAN+rVV10", "program": "dft", "known_error": "Its classing of a given order agreed with a second analysis for all 137 antiferromagnets in our tests, so it is as sure as the calculated order and structure."}, "notes": ["These values belong to the calculated collinear order, which may well not be the real one, and another order would have others.", "The remaining notes are on the crystal's structure and ground state.", "Without a U, the gap in r²SCAN+rVV10 of a compound with moments on an open d shell can be several times too narrow.", "r²SCAN+rVV10 can choose the wrong magnetic order, or give one to a crystal that really has none."], "values": {"is_altermagnet": false, "largest_spin_moment_within_a_sphere_μB": 4.41}, "structure": {"cell": {"a": 6.749, "b": 11.661, "c": 8.356, "beta": 105.34}, "sites": [["Rb", "4g", 0, 0.1653, 0], ["Mn", "2c", 0, 0, 0.5], ["Zr", "4h", 0, 0.3329, 0.5], ["Se", "4i", 0.2787, 0, 0.3113], ["Se", "8j", 0.2308, 0.1673, 0.6876]], "relaxed_in": "r²SCAN+rVV10", "starting_structure": "a calculated one from the Alexandria database"}, "ground_state": {"method": "r²SCAN+rVV10", "program": "dft", "energy_above_hull_meV_per_atom": 0, "magnetic_order": "antiferromagnetic"}, "notes_on_the_results": {"notes": ["In the calculated order, spins are opposed in 2/3 of the Mn–Mn pairs at 6.74 Å and in all at 8.36 Å. The real crystal's pattern can be another.", "It isn't an altermagnet, since a translation takes one spin's atoms to the other's, which makes the two spins' bands the same at every k-point. None of the orders that were searched is one."]}}